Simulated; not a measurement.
{"material": "amorphous SrO on GaN", "family": "amorphous insulators on GaN and silicon carbide", "design": {"channel": "GaN", "host": "Sr", "guest": null, "share": 0.2, "nitrogen": 0}, "what": "one cell of amorphous SrO", "formula": "Sr50O50", "method": "Quenched from the melt with the learned potential PET-MAD, which also gave the vibrations, and relaxed with its cell in r²SCAN (our DFT code). The gap with vibrations is from one snapshot, so its difference from the gap at rest is noisy. A gap is at Γ. It passes over one filled level for every 20 anions, and up to as many empty ones that are spread over fewer than ten atoms. Our DFT code is version 0.2.0, and VASP is version 6.6.1, in our patched build r10. PET-MAD gives forces in two ways, as the gradient of its energy and by a quicker direct prediction, which needn't agree with it. This cell was quenched with the gradient, and the glasses in the method's own check against measurements with the direct forces. The optical permittivity is from r²SCAN in VASP.", "check_against_measurements": {"summary": "Barriers for holes were compared with 18 photoemission values from three groups, mostly of simple oxides on GaN. A change of insulator within one group's values was 0.63 eV off, against 1.03 eV for predicting no change, but among the metal oxides alone it was hardly better than predicting no change. Barriers for electrons failed the same check (1.6 eV off, no better than no change), and oxynitrides, the interface's own dipole and the other properties are unchecked.", "properties": {"barrier for holes": {"bar": "missed, with an error in a change of 0.63 eV, where 0.5 was allowed and predicting no change gives 1.03", "least_change_taken_as_resolved": "0.65 eV"}}, "failed": {"barrier for electrons": "an error in a change of 1.63 eV, against a bar of 0.50 and 1.60 for predicting no change"}}, "known_limit": "Against 12 measured cases on GaN and SiC, ten of this method's conduction edges were within about 0.8 eV, as often high as low. MgO's was about 3 eV too low, and that of an oxide of Al and Ti 1.5 eV too high. So a change in the barrier for electrons between insulators was no better than predicting none.", "caveats": ["By our own rule, a cell is partly crystallised if its cations' strongest Bragg peak is over half a perfect crystal's. Glassy ones have 0.15 to 0.4 of it, and some lie between.", "The hybrid's gaps of these glasses can miss those of real films by about 2 eV either way. Silica's is 9.9 eV against a measured 8.9 (Afanas'ev and Stesmans, 2000), and MgO's barriers on GaN are 2.3 eV for holes and 0.1 for electrons, against a measured 1.2 and 2.8 (Supardan and colleagues, 2019)."], "quench_ps": 13.8, "partly_crystallised": false, "density_g_cm3": 4.28, "optical_permittivity_zz": 3.361, "gap_ev": {"r2scan": 2.454, "hse06": 3.387, "dielectric_dependent_pbe0": 4.502, "dielectric_dependent_pbe0_with_vibrations": 4.079}, "cations": {"Sr": {"anions_around": 4.86, "median_bond_angstrom": 2.484}}, "largest_force_left_ev_angstrom": 0.03, "structure_from_learned_potential": {"lattice_angstrom": [[12.642, 0.0, 0.0], [0.0, 12.642, 0.0], [0.0, 0.0, 12.642]], "sites_fractional": [["O", 0.3822, 0.0517, 0.1858], ["Sr", 0.1745, 0.4594, 0.2282], ["Sr", 0.5288, 0.4484, 0.2388], ["Sr", 0.368, 0.3967, 0.0481], ["Sr", 0.6176, 0.5771, 0.9613], ["O", 0.0723, 0.0794, 0.1113], ["Sr", 0.3316, 0.5829, 0.772], ["Sr", 0.3105, 0.9265, 0.3301], ["Sr", 0.852, 0.7779, 0.433], ["Sr", 0.5413, 0.3184, 0.4765], ["O", 0.5272, 0.7437, 0.0192], ["O", 0.0039, 0.5156, 0.1265], ["Sr", 0.7195, 0.7597, 0.1558], ["Sr", 0.3427, 0.6823, 0.0862], ["Sr", 0.4687, 0.1153, 0.8691], ["O", 0.8154, 0.6634, 0.2907], ["O", 0.9501, 0.9365, 0.3908], ["O", 0.442, 0.9592, 0.7392], ["Sr", 0.1546, 0.6315, 0.5208], ["O", 0.6572, 0.9445, 0.2147], ["Sr", 0.5749, 0.8961, 0.3766], ["Sr", 0.0956, 0.9006, 0.508], ["O", 0.1556, 0.5473, 0.6926], ["O", 0.7875, 0.6338, 0.0299], ["O", 0.4421, 0.798, 0.2676], ["Sr", 0.7294, 0.0476, 0.8317], ["O", 0.7006, 0.9123, 0.5215], ["Sr", 0.3854, 0.6394, 0.3655], ["O", 0.3612, 0.3848, 0.7463], ["Sr", 0.7336, 0.5304, 0.4478], ["O", 0.9404, 0.6035, 0.8289], ["Sr", 0.2482, 0.1327, 0.0756], ["Sr", 0.1132, 0.5622, 0.9683], ["O", 0.5372, 0.6184, 0.7838], ["Sr", 0.217, 0.29, 0.8199], ["O", 0.5487, 0.5312, 0.4029], ["O", 0.9356, 0.198, 0.4065], ["Sr", 0.5412, 0.1484, 0.1458], ["Sr", 0.3354, 0.2081, 0.3174], ["Sr", 0.8012, 0.8238, 0.6552], ["O", 0.6079, 0.0403, 0.9883], ["Sr", 0.7615, 0.2678, 0.6416], ["Sr", 0.0514, 0.1547, 0.5601], ["O", 0.8132, 0.4056, 0.3406], ["Sr", 0.6798, 0.2932, 0.995], ["O", 0.1463, 0.7303, 0.0842], ["Sr", 0.0031, 0.0471, 0.7934], ["O", 0.9888, 0.7581, 0.5736], ["O", 0.2621, 0.7672, 0.7443], ["Sr", 0.5448, 0.3676, 0.7729], ["O", 0.3608, 0.6166, 0.5586], ["O", 0.2535, 0.2987, 0.165], ["Sr", 0.5431, 0.8063, 0.8366], ["O", 0.1453, 0.4767, 0.4118], ["O", 0.7338, 0.6704, 0.5761], ["O", 0.8798, 0.4207, 0.5989], ["O", 0.3566, 0.5317, 0.2022], ["O", 0.726, 0.8548, 0.8189], ["O", 0.366, 0.2609, 0.495], ["Sr", 0.3064, 0.0984, 0.5652], ["O", 0.6098, 0.1799, 0.749], ["O", 0.1518, 0.016, 0.6551], ["O", 0.6488, 0.4478, 0.0987], ["Sr", 0.251, 0.9448, 0.8], ["O", 0.5295, 0.2687, 0.2883], ["Sr", 0.5026, 0.906, 0.1118], ["Sr", 0.2696, 0.4054, 0.5735], ["Sr", 0.0632, 0.902, 0.0383], ["Sr", 0.7539, 0.2387, 0.3149], ["O", 0.1914, 0.074, 0.4083], ["Sr", 0.9695, 0.2213, 0.0338], ["Sr", 0.9879, 0.6977, 0.1856], ["O", 0.4911, 0.2648, 0.9919], ["Sr", 0.8146, 0.5001, 0.185], ["O", 0.236, 0.7902, 0.4432], ["Sr", 0.0741, 0.7228, 0.7431], ["O", 0.7962, 0.2109, 0.1308], ["O", 0.2952, 0.5446, 0.9614], ["Sr", 0.8646, 0.7684, 0.9184], ["Sr", 0.8214, 0.0527, 0.482], ["O", 0.4306, 0.9736, 0.4791], ["Sr", 0.5458, 0.5928, 0.5946], ["O", 0.891, 0.845, 0.0957], ["Sr", 0.7885, 0.0202, 0.091], ["O", 0.7251, 0.422, 0.8602], ["O", 0.0461, 0.3653, 0.9103], ["Sr", 0.3602, 0.8106, 0.5927], ["O", 0.2679, 0.1176, 0.8895], ["Sr", 0.021, 0.4283, 0.725], ["O", 0.8795, 0.0955, 0.9297], ["O", 0.6349, 0.4236, 0.6141], ["O", 0.8799, 0.0918, 0.6583], ["Sr", 0.8819, 0.4812, 0.9529], ["Sr", 0.5707, 0.0426, 0.6016], ["Sr", 0.9712, 0.3837, 0.4377], ["O", 0.1326, 0.289, 0.6498], ["Sr", 0.7758, 0.5385, 0.7096], ["O", 0.0296, 0.8732, 0.8572], ["O", 0.675, 0.1784, 0.4937], ["Sr", 0.0344, 0.0783, 0.2974]]}, "structure_after_r2scan": {"lattice_angstrom": [[12.165, -0.104, -0.085], [-0.104, 12.649, 0.041], [-0.085, 0.041, 13.064]], "sites_fractional": [["O", 0.3792, 0.0499, 0.1881], ["Sr", 0.1716, 0.4559, 0.2353], ["Sr", 0.5259, 0.4471, 0.2551], ["Sr", 0.3844, 0.4033, 0.0606], ["Sr", 0.6087, 0.5791, 0.9606], ["O", 0.0725, 0.085, 0.1161], ["Sr", 0.3339, 0.5812, 0.7741], ["Sr", 0.3111, 0.9237, 0.3283], ["Sr", 0.8467, 0.7729, 0.4302], ["Sr", 0.5423, 0.3141, 0.4784], ["O", 0.5304, 0.7523, 0.0167], ["O", 0.0034, 0.5159, 0.1256], ["Sr", 0.7156, 0.7651, 0.1486], ["Sr", 0.3487, 0.685, 0.0938], ["Sr", 0.4658, 0.1095, 0.8665], ["O", 0.8142, 0.6677, 0.2813], ["O", 0.9474, 0.9338, 0.3889], ["O", 0.4438, 0.96, 0.7328], ["Sr", 0.1509, 0.6286, 0.5205], ["O", 0.6555, 0.9668, 0.2089], ["Sr", 0.5809, 0.908, 0.3683], ["Sr", 0.0974, 0.8991, 0.5028], ["O", 0.1527, 0.5485, 0.6892], ["O", 0.7866, 0.6338, 0.0344], ["O", 0.4496, 0.7993, 0.2629], ["Sr", 0.7345, 0.0475, 0.8326], ["O", 0.7053, 0.9054, 0.5156], ["Sr", 0.3847, 0.6437, 0.369], ["O", 0.36, 0.3879, 0.7428], ["Sr", 0.738, 0.518, 0.4639], ["O", 0.9357, 0.606, 0.8297], ["Sr", 0.2564, 0.1426, 0.0726], ["Sr", 0.1225, 0.5615, 0.9736], ["O", 0.5469, 0.6187, 0.7811], ["Sr", 0.2198, 0.29, 0.8253], ["O", 0.5458, 0.5226, 0.4154], ["O", 0.9393, 0.1958, 0.406], ["Sr", 0.5452, 0.1476, 0.1496], ["Sr", 0.3328, 0.2032, 0.3199], ["Sr", 0.8051, 0.819, 0.6517], ["O", 0.6087, 0.0424, 0.985], ["Sr", 0.7645, 0.2624, 0.6422], ["Sr", 0.0587, 0.1549, 0.5598], ["O", 0.8027, 0.4045, 0.3389], ["Sr", 0.6665, 0.2944, 0.9954], ["O", 0.1501, 0.7386, 0.0763], ["Sr", 0.0156, 0.0571, 0.7931], ["O", 0.989, 0.7568, 0.5721], ["O", 0.2713, 0.7632, 0.744], ["Sr", 0.5463, 0.3631, 0.7705], ["O", 0.3563, 0.6186, 0.5575], ["O", 0.2591, 0.3018, 0.1726], ["Sr", 0.5386, 0.8058, 0.8335], ["O", 0.1424, 0.4729, 0.4153], ["O", 0.7316, 0.6653, 0.577], ["O", 0.876, 0.4238, 0.5967], ["O", 0.353, 0.5377, 0.2125], ["O", 0.7265, 0.8571, 0.8099], ["O", 0.3594, 0.2591, 0.4947], ["Sr", 0.316, 0.0906, 0.5617], ["O", 0.6107, 0.1777, 0.7508], ["O", 0.1564, 0.0116, 0.6469], ["O", 0.6116, 0.446, 0.0938], ["Sr", 0.248, 0.9386, 0.7941], ["O", 0.5342, 0.2633, 0.2931], ["Sr", 0.4997, 0.9126, 0.1082], ["Sr", 0.2664, 0.4034, 0.5768], ["Sr", 0.0686, 0.9143, 0.0292], ["Sr", 0.751, 0.2324, 0.3133], ["O", 0.1951, 0.0678, 0.4084], ["Sr", 0.9753, 0.2289, 0.0349], ["Sr", 0.9848, 0.702, 0.1728], ["O", 0.4677, 0.2481, 0.995], ["Sr", 0.8053, 0.5003, 0.1862], ["O", 0.2379, 0.7863, 0.4391], ["Sr", 0.0742, 0.7208, 0.7404], ["O", 0.7906, 0.2216, 0.127], ["O", 0.3124, 0.547, 0.9648], ["Sr", 0.8635, 0.7713, 0.9157], ["Sr", 0.8269, 0.0509, 0.4851], ["O", 0.4361, 0.9674, 0.478], ["Sr", 0.5415, 0.5865, 0.5958], ["O", 0.8887, 0.8518, 0.0849], ["Sr", 0.7938, 0.0282, 0.0859], ["O", 0.7191, 0.4245, 0.8685], ["O", 0.0535, 0.3736, 0.9135], ["Sr", 0.3624, 0.8096, 0.5907], ["O", 0.2467, 0.1062, 0.8893], ["Sr", 0.0169, 0.4294, 0.7289], ["O", 0.8905, 0.1007, 0.9286], ["O", 0.6328, 0.4173, 0.6178], ["O", 0.8827, 0.0939, 0.6583], ["Sr", 0.8826, 0.485, 0.9561], ["Sr", 0.5793, 0.0322, 0.604], ["Sr", 0.9682, 0.381, 0.4403], ["O", 0.1265, 0.2873, 0.6617], ["Sr", 0.7674, 0.5409, 0.717], ["O", 0.0346, 0.8768, 0.8508], ["O", 0.6765, 0.1731, 0.497], ["Sr", 0.0355, 0.0765, 0.2969]]}, "run_times": ["r²SCAN and HSE06 on the channel's crystal in our DFT code (4 atoms): 11 s on 16 vCPUs (Intel Xeon).", "melt and quench of the insulator on the channel with PET-MAD, 10 runs (283 atoms): 1,301 to 3,777 s each on 16 vCPUs (AMD EPYC).", "r²SCAN relaxation of the stack in our DFT code, 10 runs (373 atoms): 446 to 1,446 s each on 16 vCPUs (AMD EPYC, Intel Xeon).", "melt, quench and vibrations of the glass with PET-MAD, on its energy's gradient, 6 runs (100 atoms): 2,763 to 3,463 s each on 4 vCPUs (AMD EPYC).", "r²SCAN relaxation of the glass in our DFT code, 6 runs (100 atoms): 162 to 831 s each on 16 vCPUs (AMD EPYC, Intel Xeon).", "levels of the glass in our DFT code, once with HSE06 and twice with dielectric-dependent PBE0, 6 runs (100 atoms): 266 to 469 s each on 16 vCPUs (AMD EPYC, Intel Xeon)."]}